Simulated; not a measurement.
{"formula": "CaYPuO6", "space_group": "P-31c", "property": "electric field gradients and quadrupole couplings", "method": {"name": "r²SCAN+U (U = 1 eV on Pu)", "program": "dft", "known_error": "In our tests on 74 crystals, none a known magnet or with a U, 83 quadrupole couplings lay typically 10% from the measured ones, but small ones can be far off, and in four salts with nearly degenerate d orbitals Fe's Mössbauer splittings were mostly 1.6 to 3 times too large."}, "notes": ["The gradients are for atoms at rest. Vzz is the tensor's principal value of largest size. A coupling is the size of eQVzz/h, for the isotope's tabulated quadrupole moment Q (Stone, IAEA, INDC(NDS)-0833, 2021).", "Spin–orbit coupling is left out, which can move the gradients at and beside Pu. In our tests it moved some heavy elements' by next to nothing, and Bi's in Bi₂Se₃ by over half.", "The gradients are those of the magnetic state, whose order, uneven filling of the orbitals or slight distortion can give a site a gradient or an asymmetry that the structure's symmetry forbids. Where it makes a site's atoms differ, the largest is given. An NQR line leaves out the hyperfine field of that order, which would split it.", "The remaining notes are on the crystal's structure and ground state.", "With spin–orbit coupling a gap in r²SCAN+U is usually too narrow, so it needn't be nearer the real one than the gap without.", "r²SCAN+U can choose the wrong magnetic order, or give one to a crystal that really has none."], "caution": "The crystal's structure or ground state is in some doubt; see the notes after the results.", "values": {"sites": {"Ca": {"Vzz_1e21_V_per_m2": 1.29, "asymmetry": 0.0, "isotope": "43Ca", "quadrupole_coupling_size_MHz": 1.28, "highest_NQR_line_MHz": 0.274}, "Y": {"Vzz_1e21_V_per_m2": 9.3, "asymmetry": 0.0}, "Pu": {"Vzz_1e21_V_per_m2": null}, "O": {"Vzz_1e21_V_per_m2": 5.01, "asymmetry": 0.14, "Vzz_axis": "towards a neighbouring Pu", "isotope": "17O", "quadrupole_coupling_size_MHz": 3.1, "highest_NQR_line_MHz": 0.926}}}, "structure": {"cell": {"a": 5.724, "c": 9.383}, "sites": [["Ca", "2b", 0, 0, 0], ["Y", "2c", "1/3", "2/3", 0.25], ["Pu", "2d", "2/3", "1/3", 0.25], ["O", "12i", 0.034, 0.3748, 0.6362]], "relaxed_in": "r²SCAN+U (U = 1 eV on Pu)", "starting_structure": "a calculated one from the Alexandria database"}, "ground_state": {"method": "r²SCAN+U", "program": "dft", "energy_above_hull_meV_per_atom": 111, "magnetic_order": "ferromagnetic", "kind_of_order_is_decided_in_this_method": false}, "notes_on_the_results": {"notes": ["In 10²¹ V/m², Vzz comes out as +24.5 (asymmetry 0.00) at Pu. That isn't given as a value, since the f shell may be partly filled, and this calculation can't be relied on for which of its orbitals are filled.", "Among the atoms of O, Vzz lies along 6 different directions.", "By Löwdin's projections, O's p orbital along the axis of Vzz holds 1.49 electrons, and the two across it 1.63 each on average. These counts move charge from anions to cations, so they compare only between sites with like neighbours, and to about 0.03 electron. In our tests an imbalance of under 0.2 electron followed the gradient poorly.", "The remaining notes are on the crystal's structure and ground state.", "The ground state's moments on plutonium are the spins alone, without the orbital moments that spin–orbit coupling brings. The real moments on plutonium, and their order, may be quite different, or they may vanish.", "The magnetic order is undecided, since the lowest states are too close to rank with confidence.", "The gap depends on the order: in r²SCAN+U and on the same k-points, another state, with opposed spins and no net moment, has a gap that is 0.06 eV wider.", "The electrons with a U may settle in several states, and this is the lowest that a search found in this cell."]}, "run_times": {"this_property": ["r²SCAN+U single point with electric field gradients (18 atoms, 196 k-points, spin-polarised): 28 s on 16 vCPUs (Intel Xeon).", "r²SCAN+U single point (18 atoms, 196 k-points, spin-polarised): 33 s on 16 vCPUs (Intel Xeon).", "Together these used 16 vCPU-minutes."]}}